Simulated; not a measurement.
{"formula": "MnTiVSe2S2", "space_group": "Cm", "property": "electric field gradients and quadrupole couplings", "method": {"name": "r²SCAN", "program": "dft", "known_error": "In our tests on 74 crystals, none a known magnet or with a U, 83 quadrupole couplings lay typically 10% from the measured ones, but small ones can be far off, and in four salts with nearly degenerate d orbitals Fe's Mössbauer splittings were mostly 1.6 to 3 times too large."}, "notes": ["The gradients are for atoms at rest. Vzz is the tensor's principal value of largest size. A coupling is the size of eQVzz/h, for the isotope's tabulated quadrupole moment Q (Stone, IAEA, INDC(NDS)-0833, 2021). A site's number counts its element's sites in the structure's order.", "The gradients are those of the magnetic state, whose order, uneven filling of the orbitals or slight distortion can give a site a gradient or an asymmetry that the structure's symmetry forbids. Where it makes a site's atoms differ, the largest is given. An NQR line leaves out the hyperfine field of that order, which would split it.", "The remaining notes are on the crystal's structure and ground state.", "r²SCAN can choose the wrong magnetic order, or give one to a crystal that really has none."], "caution": "Some of these results are doubtful; see the notes after them.", "structure": {"cell": {"a": 13.544, "b": 3.576, "c": 6.207, "beta": 116.62}, "sites": [["Mn", "2a", 0, 0, 0], ["Ti", "2a", 0.2604, 0, 0.2179], ["V", "2a", 0.748, 0, 0.7925], ["Se", "2a", 0.3682, 0, 0.7051], ["Se", "2a", 0.6399, 0, 0.3158], ["S", "2a", 0.1303, 0, 0.8142], ["S", "2a", 0.8782, 0, 0.2145]], "relaxed_in": "r²SCAN", "starting_structure": "a calculated one from the Open Quantum Materials Database"}, "values": {"sites": {"Mn": {"Vzz_1e21_V_per_m2": -1.93, "asymmetry": 0.13, "isotope": "55Mn", "quadrupole_coupling_size_MHz": 15.4, "highest_NQR_line_MHz": 4.6}, "Ti": {"Vzz_1e21_V_per_m2": -2.58, "asymmetry": 0.08, "isotope": "49Ti", "quadrupole_coupling_size_MHz": 15.4, "highest_NQR_line_MHz": 3.3}, "V": {"Vzz_1e21_V_per_m2": -1.53, "asymmetry": 0.6, "Vzz_axis": "along a", "isotope": "51V", "quadrupole_coupling_size_MHz": 1.93, "highest_NQR_line_MHz": 0.398}, "Se1": {"Vzz_1e21_V_per_m2": -4.31, "asymmetry": 0.4}, "Se2": {"Vzz_1e21_V_per_m2": 4.49, "asymmetry": 0.56}, "S1": {"Vzz_1e21_V_per_m2": 2.79, "asymmetry": 0.99, "isotope": "33S", "quadrupole_coupling_size_MHz": 4.69, "highest_NQR_line_MHz": 2.7}, "S2": {"Vzz_1e21_V_per_m2": 2.11, "asymmetry": 0.56, "isotope": "33S", "quadrupole_coupling_size_MHz": 3.55, "highest_NQR_line_MHz": 1.86}}}, "ground_state": {"method": "r²SCAN", "program": "dft", "energy_above_hull_meV_per_atom": 0, "magnetic_order": "antiferromagnetic"}, "notes_on_the_results": {"notes": ["By Löwdin's projections, V's d orbitals hold 3.77 electrons, and dxy + dx²−y² − (dxz + dyz)/2 − dz² is −0.10, with z along the axis of Vzz. These counts move charge from anions to cations, so they compare only between sites with like neighbours, and to about 0.03 electron. A positive imbalance makes Vzz more positive, but uneven p orbitals, which aren't counted, often outweigh it.", "Where the asymmetry is near 1, Vzz's sign and axis say little.", "The remaining notes are on the crystal's structure and ground state.", "In its magnetic order, a distortion shifts atoms by up to 0.01 Å, which is averaged out in the structure that is given.", "Without a U, the gap in r²SCAN of a compound with moments on an open d shell can be several times too narrow."]}, "run_times": {"this_property": ["r²SCAN single point with electric field gradients (14 atoms, 384 k-points, spin-polarised): 85 s on 16 vCPUs (AMD EPYC).", "r²SCAN single point (14 atoms, 384 k-points, spin-polarised): 2.6 min on 16 vCPUs (AMD EPYC).", "Together these used 64 vCPU-minutes."]}}